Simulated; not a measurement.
{"formula": "GeSb4S7", "space_group": "P2_1/m", "property": "vacancy", "of": {"defect": "Ge vacancy", "charge": 0}, "method": {"name": "r²SCAN+rVV10 supercell, relaxed in a fixed cell", "program": "dft", "known_error": "In 25 pure metals the vacancy's energy was 0.3 eV from the measured one on average and up to 1.1 eV off, and five vacancies other than O's in compounds with a gap were 0.2 to 1.1 eV too low; no alloy or metallic compound was checked, and of magnetic compounds only two oxides, whose O vacancies were 0.3 and 0.9 eV too high."}, "notes": ["It is in a supercell of 72 atoms that repeats every 11.3 Å.", "In the compound the chemical potential of Ge is at most its element's, and wherever it is lower, the vacancy costs less by as much.", "Only the neutral defect was calculated, though in a crystal with a gap a charged one may cost less.", "The values leave out spin–orbit coupling.", "The remaining notes are on the crystal's structure and ground state.", "The gap in r²SCAN+rVV10 is typically 20 to 30% too narrow, by our tests."], "caution": "Some of these results are doubtful; see the notes after them.", "structure": {"cell": {"a": 11.343, "b": 3.814, "c": 13.97, "beta": 104.97}, "sites": [["Ge", "2e", 0.1377, 0.25, 0.2924], ["Sb", "2e", 0.4245, 0.25, 0.8759], ["Sb", "2e", 0.555, 0.25, 0.613], ["Sb", "2e", 0.8378, 0.25, 0.0272], ["Sb", "2e", 0.8479, 0.25, 0.4515], ["S", "2e", 0.0099, 0.25, 0.6088], ["S", "2e", 0.026, 0.25, 0.8923], ["S", "2e", 0.261, 0.25, 0.4617], ["S", "2e", 0.3926, 0.25, 0.0434], ["S", "2e", 0.5409, 0.25, 0.3172], ["S", "2e", 0.7386, 0.25, 0.7524], ["S", "2e", 0.7467, 0.25, 0.1744]], "relaxed_in": "r²SCAN+rVV10", "starting_structure": "a guess, made by putting other elements into another crystal's structure, and relaxing or resizing it with learned potentials"}, "values": {"formation_energy_with_its_atom_put_in_its_element_eV": 1.76, "element_as": "Ge (space group Fd-3m)", "change_of_net_moment_muB": 0.0}, "ground_state": {"method": "r²SCAN+rVV10", "program": "dft", "energy_above_hull_meV_per_atom": 25, "magnetic_order": "none"}, "notes_on_the_results": {"notes": ["With no atom moved, it would take 2.43 eV in a run without spin, and perhaps far less with spin. In the unrelaxed cell, electrons or holes crowd the bands, for which our own rough estimate has taken 0.24 eV off. Without such corrections, relaxing gains 0.90 eV.", "Relaxing moves the nearest atoms: 3 S by between 0.74 Å inwards and 0.24 Å outwards. The distances that shorten by 0.4 Å or more, to under 3.6 Å, are 1 S–S from 3.55 to 2.08 Å, 1 Ge–S from 3.09 to 2.65 Å and 1 S–S from 4.08 to 3.55 Å.", "The crystal's gap in r²SCAN+rVV10 is 1.24 eV, and the vacancy leaves no level deep in it, and no free electrons or holes.", "A learned potential (PET-OMat) gave DFT its first guess. It also pushed the atoms around this vacancy to look for other minima, and the lowest that it reached in that way led DFT to the form that counts. Such a search can miss a still lower one. Four further starting structures for DFT had a new bond between two of the vacancy's anions. Those gave no clearly lower form. Also relaxed: the same site from a starting structure with bonded anions, 0.10 eV higher (its largest move is S's 1.09 Å and its shortest new contact is S–S at 2.10 Å); the same site from its first guess, 0.15 eV higher (its largest move is S's 0.25 Å); the same site from a starting structure with bonded anions, 0.18 eV higher (its largest move is S's 0.88 Å and its shortest new contact is S–S at 2.08 Å); the same site from a starting structure with bonded anions, 0.73 eV higher.", "The remaining notes are on the crystal's structure and ground state.", "Learned potentials relaxed some other structures of this formula and put them higher, and DFT didn't calculate them, so one may still be lower."]}, "run_times": {"this_property": ["The learned potential PET-OMat, relaxations of a supercell with a vacancy (71 atoms, 1 defect position): 33 s on 16 vCPUs (Intel Xeon).", "r²SCAN+rVV10 relaxation in a fixed cell, 7 runs (4 k-points): from 51 s (71 atoms, 11 steps) to 1.7 min (71 atoms, 10 steps) on 16 vCPUs (Intel Xeon), summing to 8.8 min.", "r²SCAN+rVV10 single point, 17 runs: from 8 s (24 atoms, 36 k-points) to 99 s (71 atoms, 4 k-points, spin-polarised) on 16 vCPUs, summing to 12 min.", "r²SCAN+rVV10 single point (24 atoms, 12 k-points): 22 s on 4 vCPUs (Intel Xeon).", "Together these used 5.8 vCPU-hours.", "Its runs, timed or not, include those on the perfect crystal, but not any shared ones behind its element's energy."]}}